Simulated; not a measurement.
{"formula": "AgGaS2", "space_group": "I-42d", "property": "point defect", "of": {"defect": "S vacancy"}, "method": {"name": "HSE06 supercell at one k-point, with the atoms relaxed from where r²SCAN left them after a search in PBEsol, and corrected for its size, with r²SCAN's changes of energy in a larger supercell of 96 atoms", "program": "VASP 6.6.1, with our DFT code for the band gap and the permittivities, and pydefect 0.10.1 for the correction", "known_error": "Seven anion vacancies' levels were 0.5 eV from measured ones on average; those tests had no larger supercell and no relaxation in the hybrid."}, "notes": ["Only the nearest neighbours are listed, so longer bonds may be left out.", "The remaining notes are on the crystal's structure and ground state.", "r²SCAN puts Cu's and Ag's filled d levels too high, so such a compound's gap is typically 0.6 to 1.1 eV too narrow, and can close."], "structure": {"cell": {"a": 5.756, "c": 10.392}, "sites": [["Ag", "4a", 0, 0, 0], ["Ga", "4b", 0, 0, 0.5], ["S", "8d", 0.2893, 0.25, 0.125]], "relaxed_in": "r²SCAN", "starting_structure": "a calculated one from the Materials Project"}, "values": {"host_band_gap_eV": 2.28, "stable_charges": [2, 0, -1], "transition_levels": [{"charges": "+2/0", "above_valence_band_eV": 0.83, "below_conduction_band_eV": 1.45}, {"charges": "0/-1", "above_valence_band_eV": 1.89, "below_conduction_band_eV": 0.39}], "capture_of_a_carrier": {"charge_before": -1, "captures": "hole", "zero_phonon_line_eV": 1.89, "relaxation_energy_eV": 0.34, "mean_phonon_energy_meV": 28, "huang_rhys_factor": 12.1, "classical_barrier_to_nonradiative_capture_eV": 1.77, "emission_peak_if_radiative_eV": 1.55, "emission_width_at_300_K_eV": 0.33}}, "ground_state": {"method": "r²SCAN", "program": "our DFT code", "energy_above_hull_meV_per_atom": 0, "magnetic_order": "none"}, "notes_on_the_results": {"notes": ["Charges from +2 to −2 were calculated, in a supercell of 48 atoms whose images lie 10.5 Å apart. There, at one mean-value k-point, away from Γ, VASP relaxed 26 defect structures with PBEsol, and then, with r²SCAN, the best at each charge that the defect held. A relaxation stops, often at its first step in the second functional, once it is predicted to gain under 4 meV more in the first or 8 meV in the second, and that gain is counted. One that runs out of steps may have up to 50 meV left. The size correction (after Kumagai and Oba) uses a static permittivity of 9.0 to 9.1 by axis. Each of two sites of S had its own search through the charges. The numbers here are for the site S, on which the defect costs least in r²SCAN, to within 0.1 eV, in mid-gap.", "VASP then relaxed the perfect cell and six of the defect's structures in HSE06, on the same lattice. The perfect cell's atoms moved by up to 0.01 Å, which gained 0.01 eV, and the defect's structures were given the same moves beforehand. The valence-band top is the perfect cell's highest level, moved by r²SCAN's step from its k-point to the true top. The gap of 2.28 eV is HSE06's by our DFT code on r²SCAN's structure, plus the 0.03 eV by which relaxing widened it at the cell's k-point.", "With r²SCAN, VASP also relaxed the states that are stable or nearly so in a larger supercell, of 96 atoms whose images lie 13.2 Å apart, and corrected them likewise. That changed their energies by +0.02 eV at +2, +0.05 eV at +1, −0.04 eV at 0, +0.01 eV at −1 and +0.06 eV at −2. HSE06 wasn't run in that cell, and its energies at those charges are given the same changes.", "As the Fermi level rises through the gap, the defect's charge goes from +2 to 0, then −1. (+2/0) lies 0.83 eV above the valence-band top and 1.45 eV below the conduction-band bottom. It takes more than one electron at once (negative U), and there the charge +1 lies 0.55 eV higher. (0/−1) lies 1.89 eV above the valence-band top and 0.39 eV below the conduction-band bottom.", "Counting from the valence-band top, the study from r²SCAN's energies, in HSE06's gap of 2.25 eV on r²SCAN's structure, has (+2/0) at 0.64 eV; (0/−1) at 1.79 eV; (−1/−2) at 2.24 eV.", "At a charge of +2, its 2 nearest Ga (at first 2.28 Å away) move about 0.7 Å outwards, and its 2 nearest Ag (at first 2.56 Å away) move about 0.5 Å outwards. At a charge of 0, one Ag atom nearby moves 1.1 Å towards the site, and then has 2 S at 2.66 to 2.78 Å, 1 Ag at 2.74 Å and 2 Ga at 2.90 Å, while one other Ag atom moves 1.1 Å towards the site. At a charge of −1, with one unpaired electron and 46% of the atoms' spin on two Ga, one Ag atom nearby moves 1.1 Å towards the site, and then has 2 S at 2.65 to 2.87 Å, 1 Ag at 2.74 Å and 2 Ga at 2.78 to 2.84 Å, while one other Ag atom moves 1.1 Å towards the site.", "The defect's own relaxation in HSE06 gained 0.05 eV at +2, 0.03 eV at +1, 0.03 eV at 0, 0.01 eV at −1 and 0.02 eV at −2.", "At a charge of −1 the defect can capture a hole from the valence-band top, which frees 1.89 eV. The atoms then move, by 4.0 amu^½ Å in mass-weighted distance, and give 0.34 eV to phonons, so the emission peaks at 1.55 eV. Of that relaxation, 0.09 eV is the correction for the cell's size, mostly for the ions' polarisation beyond it. The motion and its forces are only those within the cell. By the forces that set off that motion, the phonons' mean energy is 28 meV, and so the Huang–Rhys factor is 12. That makes the band 0.23 eV wide at half its height in the cold, and 0.33 eV at 300 K. The two states' parabolas cross 1.8 eV up, which is the classical barrier to capture without light. Any error in HSE06's gap passes into these energies. Stiff modes rule the phonons' mean energy, so the Huang–Rhys factor is a lower bound. In our one test, HSE06 put the emission of C in GaN 0.6 eV too low.", "The levels on the other site are only for information, and are from r²SCAN's energies in the first supercell, counted from HSE06's valence-band top. On S it costs as much in mid-gap, and has (+2/0) at 0.66 eV; (0/−1) at 1.73 eV; (−1/−2) at 2.16 eV.", "The remaining notes are on the crystal's structure and ground state.", "The crystal's relaxation began in space group Cc with 8 atoms in the primitive cell, and ended within 0.03 Å of the higher symmetry of space group I-42d."]}, "run_times": {"this_property": ["Our DFT code, r²SCAN single point, 2 runs (8 atoms): 5 s (60 k-points) and 11 s (245 k-points) on 4 vCPUs (AMD EPYC).", "Our DFT code, HSE06 single point with band energies (8 atoms, 60 k-points, bands at 5 k-points): 75 s on 16 vCPUs (AMD EPYC).", "Our DFT code, r²SCAN single point with band energies (8 atoms, 5×5×5 k-mesh, bands at 4 k-points): 12 s on 4 vCPUs (AMD EPYC).", "Our DFT code, r²SCAN DFPT Γ-point phonons, permittivity and Born charges with their ground state (8 atoms, 100 k-points, further k-points of its own for the field's response): 51 s on 16 vCPUs (AMD EPYC).", "pydefect, finite-size charge corrections, 51 runs: 2 to 3 s each on 4 vCPUs, summing to 1.9 min.", "Its runs, timed or not, include those on the perfect crystal, and the semilocal search for the defect's structures."]}}